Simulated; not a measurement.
{"formula": "Ni3Pd2Se8", "space_group": "C2/m", "property": "band gap", "method": {"name": "HSE06, without phonons or spin–orbit coupling", "program": "dft", "known_error": "In our tests HSE06 closed several narrow gaps, of up to 0.3 eV, and an optical one of 0.75 eV. A zero can also be false where the real crystal has a lower symmetry."}, "notes": ["The calculation keeps the crystal's symmetry, so it could miss a gap that needs orbitals or charges to order, or atoms to pair."], "values": {"band_gap_eV": 0.0}, "structure": {"cell": {"a": 10.741, "b": 7.208, "c": 6.464, "beta": 98.38}, "sites": [["Ni", "2a", 0, 0, 0], ["Ni", "4h", 0, 0.2473, 0.5], ["Pd", "4i", 0.2846, 0, 0.9425], ["Se", "4i", 0.1161, 0, 0.3617], ["Se", "4i", 0.376, 0, 0.5955], ["Se", "8j", 0.1148, 0.2347, 0.8471]], "relaxed_in": "r²SCAN", "starting_structure": "a calculated one from the Alexandria database"}, "ground_state": {"method": "r²SCAN", "program": "dft", "energy_above_hull_meV_per_atom": 68, "band_gap_eV": 0.0, "magnetic_order": "none"}, "run_times": {"this_property": ["HSE06 single point with band energies (13 atoms, 75 k-points, bands at 15 k-points): 46 s on 16 vCPUs (AMD EPYC).", "HSE06 single point (13 atoms, 75 k-points): 23 s on 16 vCPUs (AMD EPYC).", "Together these used 18 vCPU-minutes."]}}